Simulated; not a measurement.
{"formula": "CrTiF6", "space_group": "P-1", "property": "electric field gradients and quadrupole couplings", "method": {"name": "r²SCAN+U (U = 1 eV on Cr and 1.4 eV on Ti)", "program": "dft", "known_error": "In our tests on 74 crystals, none a known magnet or with a U, 83 quadrupole couplings lay typically 10% from the measured ones, but small ones can be far off, and in four salts with nearly degenerate d orbitals Fe's Mössbauer splittings were mostly 1.6 to 3 times too large."}, "notes": ["The gradients are for atoms at rest. Vzz is the tensor's principal value of largest size. A coupling is the size of eQVzz/h, for the isotope's tabulated quadrupole moment Q (Stone, IAEA, INDC(NDS)-0833, 2021). A site's number counts its element's sites in the structure's order.", "The gradients are those of the magnetic state, whose order, uneven filling of the orbitals or slight distortion can give a site a gradient or an asymmetry that the structure's symmetry forbids. Where it makes a site's atoms differ, the largest is given. An NQR line leaves out the hyperfine field of that order, which would split it.", "The remaining notes are on the crystal's structure and ground state.", "In our tests on five chlorides and bromides, the gap in r²SCAN with a U was up to 1.5 eV too narrow. We have tested no fluoride, whose gap may be several eV too narrow.", "r²SCAN+U can choose the wrong magnetic order, or give one to a crystal that really has none.", "With a U, an order of the d orbitals can distort a crystal far more than it really does."], "caution": "The crystal's structure or ground state is in some doubt; see the notes after the results.", "values": {"sites": {"Cr": {"Vzz_1e21_V_per_m2": -1.23, "asymmetry": 0.18, "isotope": "53Cr", "quadrupole_coupling_size_MHz": 4.48, "highest_NQR_line_MHz": 2.25}, "Ti": {"Vzz_1e21_V_per_m2": 8.79, "asymmetry": 0.2, "Vzz_axis": "at 43° to its shortest bond (to F)", "isotope": "49Ti", "quadrupole_coupling_size_MHz": 52.5, "highest_NQR_line_MHz": 11.2}, "F1": {"Vzz_1e21_V_per_m2": 10.4, "asymmetry": 0.18}, "F2": {"Vzz_1e21_V_per_m2": 10.4, "asymmetry": 0.11}, "F3": {"Vzz_1e21_V_per_m2": 10.6, "asymmetry": 0.24}}}, "structure": {"cell": {"a": 4.994, "b": 5.044, "c": 5.373, "alpha": 90.02, "beta": 117.6, "gamma": 119.23}, "sites": [["Cr", "1a", 0, 0, 0], ["Ti", "1g", 0, 0.5, 0.5], ["F", "2i", 0.1145, 0.873, 0.7461], ["F", "2i", 0.125, 0.7521, 0.241], ["F", "2i", 0.4903, 0.3572, 0.2376]], "relaxed_in": "r²SCAN+U (U = 1 eV on Cr and 1.4 eV on Ti)", "starting_structure": "a calculated one from the Open Quantum Materials Database"}, "ground_state": {"method": "r²SCAN+U", "program": "dft", "energy_above_hull_meV_per_atom": 0, "magnetic_order": "antiferromagnetic"}, "notes_on_the_results": {"notes": ["The remaining notes are on the crystal's structure and ground state.", "The crystal's relaxation began in space group R-3 with 8 atoms in the primitive cell, and didn't keep that symmetry.", "The electrons with a U may settle in several states, and this is the lowest that a search found in this cell."]}, "run_times": {"this_property": ["r²SCAN+U single point with electric field gradients (16 atoms, 192 k-points, spin-polarised): 21 s on 16 vCPUs (AMD EPYC)."]}}